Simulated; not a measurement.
{"formula": "ZrFeAs", "space_group": "I4/mmm", "property": "magnetocrystalline anisotropy and orbital moments", "method": {"name": "r²SCAN with spin–orbit coupling, in the projected form, by second variation, summed by tetrahedra, without the spins' canting", "program": "dft", "known_error": "On 20 ferromagnetic metals in our tests, given their measured structures and orders, it had the measured easy direction for 16 and the anisotropy constant within a factor of two for 10, but another order can reverse its sign. r²SCAN has no unique form for spins that can tilt. On 60 random magnets with small cells, in the DFT code but with smearing, older PAW data and coarser k-meshes, the spin–orbit part in its multicollinear form, which we trust less, differed from the projected form's by a median of 21%, and had the other sign for 6."}, "notes": ["These values belong to the calculated collinear order, which may well not be the real one, and another order would have others.", "The anisotropy is for 0 K, and includes the dipolar energy. We haven't tested the orbital moments against measurements.", "The remaining notes are on the crystal's structure and ground state.", "r²SCAN puts the magnetic metals Cr, Fe and Co too low in energy beside many of their compounds, so one that has been made can seem unstable, most of all where that element is among its competing phases.", "In square sheets of Fe in tetrahedra, r²SCAN gives moments that are too large, and often a gap. Real crystals with such sheets are mostly metals, with smaller moments or, as in FeSe and LiFeAs, no magnetic order.", "r²SCAN can give a metal moments that are too large, or that the real one lacks, and can choose the wrong order."], "caution": "The crystal's structure or ground state is in some doubt; see the notes after the results.", "values": {"anisotropy_constant_MJ_per_m3": -0.97, "anisotropy_energy_meV_per_magnetic_atom": -0.3, "easy_plane_at_right_angles_to": "c", "direction_is_clear_of_the_k_point_error": true, "field_that_turns_it_out_of_the_plane_T": 4.2, "spin_magnetisation_T": 0.58, "orbital_moments_μB": {"spins along c": {"Zr": -0.002, "Fe": 0.061}, "spins along a": {"Zr": -0.013, "Fe": 0.066}}}, "structure": {"cell": {"a": 3.782, "c": 13.623}, "sites": [["Zr", "4e", 0, 0, 0.1678], ["Fe", "4c", 0, 0.5, 0], ["As", "4e", 0, 0, 0.3715]], "relaxed_in": "r²SCAN", "starting_structure": "a calculated one from the Alexandria database"}, "ground_state": {"method": "r²SCAN", "program": "dft", "energy_above_hull_meV_per_atom": 75, "magnetic_order": "ferromagnetic", "kind_of_order_is_decided_in_this_method": false}, "notes_on_the_results": {"notes": ["Spin–orbit coupling is added to the collinear state by second variation. In r²SCAN the spin moments within atomic spheres are Zr −0.10, Fe 2.69 μB.", "The spins lie in the plane at right angles to c. Along c they cost 0.296 meV per magnetic atom more, so K = −0.97 MJ/m³, to within about 0.02 from the k-points and how they are summed.", "In meV per magnetic atom, the energy along a less that along c is made of −0.199 from spin–orbit coupling in second variation with smearing, −0.012 from removing the smearing and −0.084 from the dipolar fields between the atoms (without a sample's shape). Half the change in each element's spin–orbit energy is Zr −0.042, Fe −0.122, As −0.032. That splits what two elements cause together equally between them, and would add up to the first part if second order were exact.", "Orbital moments are means over a site's atoms, projected on orthogonalised (Löwdin) atomic orbitals, in second variation, and positive where parallel to the atom's spin.", "As a magnet it has no easy axis, and so no magnetic hardness.", "The dipolar part is summed over the spin density of the run without spin–orbit coupling. It leaves out each atom's field on itself, taking an atom to be all the points that lie nearest to it.", "In its projected form, r²SCAN sees the spin density only along the direction that is being tested, so a tilt of the spins away from that direction has no exchange field. Symmetry lets the spins cant when they lie along some of these directions. The projected form leaves out the energy of that canting, which can exceed the whole anisotropy, and reverse its sign.", "The finest k-mesh has 4,096 points. The directions' energies are summed on it by tetrahedra, which have no smearing but converge more slowly with the k-mesh. The density, the spin and orbital moments and the elements' shares have a Gaussian smearing of 0.1 eV. The PAW data and the cutoff, of 561 eV, are the defaults of the DFT code.", "The remaining notes are on the crystal's structure and ground state.", "The magnetic order is undecided, since the lowest states are too close to rank with confidence."]}, "run_times": {"this_property": ["r²SCAN single point (6 atoms, 512 k-points, spin-polarised): 11 s on 4 vCPUs (Intel Xeon).", "NumPy and SciPy, dipolar sum over the spin density: 2 s on 4 vCPUs (Intel Xeon).", "r²SCAN single point with force-theorem magnetic anisotropy, continued from the converged state, 2 runs (6 atoms, 512 k-points, spin-polarised): 39 s and 92 s (4,096-point k-mesh for the non-self-consistent bands) on 4 vCPUs (Intel Xeon).", "Together these used 9.6 vCPU-minutes."]}}